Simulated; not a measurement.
{"formula": "AgGa2AsSe2", "space_group": "I-4m2", "property": "self-trapping of a carrier as a small polaron", "of": {"carrier": "electron"}, "method": {"name": "r²SCAN+rVV10 supercell at one k-point, searched from several distortions in PBEsol, with the carrier's self-interaction avoided by taking its energy from an orbital of the distorted, neutral cell and its forces from a run with a twentieth of it, and corrected for the cell's size", "program": "VASP 6.6.1, with our DFT code for the permittivities, and pydefect 0.10.1 for the correction", "known_error": "In 34 cases in oxides and halides, of which only three were free holes, it agreed with measurement on whether a carrier traps itself."}, "notes": ["A starting distortion around a single atom was calculated for Ga, and for no other element.", "The remaining notes are on the crystal's structure and ground state.", "r²SCAN+rVV10 puts Cu's and Ag's filled d levels too high, so such a compound's gap is typically 0.6 to 1.1 eV too narrow, and can close."], "structure": {"cell": {"a": 3.963, "c": 18.236}, "sites": [["Ag", "2a", 0, 0, 0], ["Ga", "4e", 0, 0, 0.3273], ["As", "2c", 0, 0.5, 0.25], ["Se", "4f", 0, 0.5, 0.5946]], "relaxed_in": "r²SCAN+rVV10", "starting_structure": "a calculated one, made by putting other elements into a structure from the Materials Project or the Crystallography Open Database and relaxing it with the learned potential PET-OMat"}, "values": {"trapping_energy_eV": 0.0}, "ground_state": {"method": "r²SCAN+rVV10", "program": "our DFT code", "energy_above_hull_meV_per_atom": 24, "magnetic_order": "none"}, "notes_on_the_results": {"notes": ["The supercell has 54 atoms, and its images lie 11.9 Å apart. In that cell, at one mean-value k-point, away from Γ, VASP relaxed two starting distortions with PBEsol, in which none bound the electron, and then the likeliest of them with r²SCAN+rVV10. In r²SCAN+rVV10, at that k-point, the undistorted cell's lowest empty orbital is 43% on Ga, 41% on Se, 9% on As and 7% on Ag, counting only what lies within spheres about the atoms, which would miss much of it if it is s-like.", "No self-trapped electron was found. Held on and around one Ga (one with 2 As and 2 Se neighbours), it costs 1.04 eV more than a free electron at the conduction-band bottom, and is on the verge of spreading out. So the trapping energy is given as 0. A large polaron, wider than the cell, isn't ruled out."]}, "run_times": {"this_property": ["Our DFT code, r²SCAN single point, 2 runs (6 atoms): 11 s (256 k-points) and 16 s (64 k-points) on 4 vCPUs.", "Our DFT code, r²SCAN single point with band energies, 3 runs (6 atoms, 243 k-points): from 9 s (bands at 3 k-points) to 15 s (bands at 87 k-points) on 4 vCPUs (Intel Xeon 6975P-C), summing to 33 s.", "Our DFT code, r²SCAN DFPT permittivity and Born charges with their ground state (6 atoms, 64 k-points): 4.3 min on 4 vCPUs (AMD EPYC).", "Our DFT code, r²SCAN DFPT Γ-point phonons with their ground state (6 atoms, 64 k-points): 12 min on 4 vCPUs (AMD EPYC).", "pydefect, finite-size charge corrections: 4 s on 4 vCPUs (AMD EPYC)."]}}